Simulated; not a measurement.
{"formula": "CaZn3(CO3)4", "space_group": "R32", "property": "electric field gradients and quadrupole couplings", "method": {"name": "r²SCAN", "program": "dft", "known_error": "In our tests on 74 crystals, 83 quadrupole couplings of various elements lay typically 10% from the measured ones, and within 25% four times in five, though small ones can be far off."}, "notes": ["The gradients are for atoms at rest. Vzz is the tensor's principal value of largest size. A coupling is the size of eQVzz/h, for the isotope's tabulated quadrupole moment Q (Stone, IAEA, INDC(NDS)-0833, 2021). A site's number counts its element's sites in the structure's order.", "The remaining notes are on the crystal's structure and ground state.", "The gap in r²SCAN is typically 20 to 30% too narrow, by our tests."], "caution": "Some of these results are doubtful; see the notes after them.", "values": {"sites": {"Ca": {"Vzz_1e21_V_per_m2": -1.94, "asymmetry": 0.0, "isotope": "43Ca", "quadrupole_coupling_size_MHz": 1.91, "highest_NQR_line_MHz": 0.41}, "Zn": {"Vzz_1e21_V_per_m2": -1.02, "asymmetry": 0.36, "Vzz_axis": "at 46° to its shortest bond (to O)", "isotope": "67Zn", "quadrupole_coupling_size_MHz": 3.01, "highest_NQR_line_MHz": 0.88}, "C1": {"Vzz_1e21_V_per_m2": 2.94, "asymmetry": 0.0}, "C2": {"Vzz_1e21_V_per_m2": 2.97, "asymmetry": 0.01}, "O1": {"Vzz_1e21_V_per_m2": 12.1, "asymmetry": 0.93, "isotope": "17O", "quadrupole_coupling_size_MHz": 7.47, "highest_NQR_line_MHz": 2.0}, "O2": {"Vzz_1e21_V_per_m2": -13.1, "asymmetry": 0.91, "isotope": "17O", "quadrupole_coupling_size_MHz": 8.09, "highest_NQR_line_MHz": 2.17}, "O3": {"Vzz_1e21_V_per_m2": 12.6, "asymmetry": 0.92, "isotope": "17O", "quadrupole_coupling_size_MHz": 7.81, "highest_NQR_line_MHz": 2.09}}}, "structure": {"cell": {"a": 9.53, "c": 7.807}, "sites": [["Ca", "3a", 0, 0, 0], ["Zn", "9d", 0.5379, 0, 0], ["C", "3b", 0, 0, 0.5], ["C", "9e", 0.4581, 0, 0.5], ["O", "9e", 0.5932, 0, 0.5], ["O", "9e", 0.8651, 0, 0.5], ["O", "18f", 0.0076, 0.2054, 0.1807]], "relaxed_in": "r²SCAN", "starting_structure": "a calculated one from the Alexandria database"}, "ground_state": {"method": "r²SCAN", "program": "dft", "energy_above_hull_meV_per_atom": 16, "magnetic_order": "none"}, "notes_on_the_results": {"notes": ["Where the asymmetry is near 1, Vzz's sign and axis say little."]}, "run_times": {"this_property": ["r²SCAN single point with electric field gradients (20 atoms, 176 k-points): 23 s on 4 vCPUs (AMD EPYC)."]}}